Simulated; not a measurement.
{"formula": "CoPdSe4", "space_group": "P2/m", "property": "magnetic ground state among collinear orders", "method": {"name": "r²SCAN+rVV10", "program": "dft", "known_error": "On metals of V to Ni other than oxides and halides in our tests, it told rightly whether a magnet has a net moment or is an antiferromagnet in 82 of 96, made strong magnets' net moments 14% too large on average, and gave moments to 13 of 22 that have no magnetic order. Its competing phases and elements may have used any of our builds. Put on one zero, their energies agreed within 0.13 meV per atom in nine of ten, but about one magnetic run in fifty ended in another state."}, "structure": {"cell": {"a": 4.932, "b": 3.598, "c": 6.364, "beta": 93.55}, "sites": [["Co", "1a", 0, 0, 0], ["Pd", "1f", 0, 0.5, 0.5], ["Se", "2m", 0.2531, 0, 0.3264], ["Se", "2n", 0.2518, 0.5, 0.8643]], "relaxed_in": "r²SCAN+rVV10", "starting_structure": "a calculated one from the Alexandria database"}, "values": {"magnetic_order": "none", "kind_of_order_is_decided_in_this_method": true, "net_moment_μB_per_formula_unit": 0.0}, "ground_state": {"method": "r²SCAN+rVV10", "program": "dft", "energy_above_hull_meV_per_atom": 16}, "notes_on_the_results": {"notes": ["No lower state came from starting with parallel or opposed spins."]}}